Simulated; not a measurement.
{"formula": "Cs2SO4", "space_group": "Pnma", "property": "point defect", "of": {"defect": "Sr on Cs's site", "site": ["Cs", "4c", 0.0121, 0.25, 0.1982]}, "method": {"name": "r²SCAN supercell at one k-point, searched from several starting structures in PBEsol, corrected for its size, and set against HSE06's band edges", "program": "VASP 6.6.1, with our DFT code for the band edges and the permittivity, and pydefect 0.10.1 for the correction"}, "notes": ["Charges from +1 to −1 were calculated, in a supercell of 56 atoms whose images lie 10.4 Å apart. There, at one mean-value k-point, away from Γ, VASP relaxed twelve defect structures with PBEsol, and then, with r²SCAN, the best at each charge that the defect held. A relaxation stops, often at its first step in the second functional, once it is predicted to gain under 4 meV more in the first or 8 meV in the second, and that gain is counted. One that runs out of steps may have up to 50 meV left. The size correction (after Kumagai and Oba) uses a static permittivity of 6.4 to 7.0 by axis. Of two sites it is on the one that is lowest at a charge of +1, by 0.12 eV in PBEsol. Its other charges were started only there, and on another site its levels may differ.", "Only the nearest neighbours are listed, so longer bonds may be left out.", "The remaining notes are on the crystal's structure and ground state.", "The gap in r²SCAN is typically 20 to 30% too narrow, by our tests."], "caution": "Some of these results are doubtful; see the notes after them.", "values": {"stable_charges": null, "transition_levels": null, "formation_energy_with_fermi_level_at_valence_band_top_eV": null, "formation_energy_with_fermi_level_in_mid_gap_eV": null}, "structure": {"cell": {"a": 8.279, "b": 6.259, "c": 10.962}, "sites": [["Cs", "4c", 0.0121, 0.25, 0.1982], ["Cs", "4c", 0.3264, 0.25, 0.9086], ["S", "4c", 0.2587, 0.25, 0.5828], ["O", "4c", 0.2026, 0.25, 0.4536], ["O", "4c", 0.4376, 0.25, 0.5881], ["O", "8d", 0.1949, 0.056, 0.6448]], "relaxed_in": "r²SCAN", "starting_structure": "a measured one from the Crystallography Open Database"}, "ground_state": {"method": "r²SCAN", "program": "our DFT code", "energy_above_hull_meV_per_atom": 0, "magnetic_order": "none"}, "notes_on_the_results": {"notes": ["The band edges are HSE06's, by our DFT code, 7.0 eV apart. Aligned by the mean electrostatic potential, HSE06's valence-band top lies 0.84 eV below r²SCAN's, and its conduction-band bottom 0.15 eV above r²SCAN's, whose gap is 6.03 eV with the supercell's settings. Unless it is said below, a deep level stays put while those edges move, so its depth changes by that edge's shift.", "The defect's levels aren't settled, since at a charge of −1 the whole cell rearranged. Started from the same rearrangement, the perfect supercell gains nothing that matters in PBEsol, so the rearrangement is the defect's own, and reaches too far for this cell.", "The study goes on without counting those runs of the defect, so none of the numbers below is settled. That leaves no calculated state at a charge of −1, though one there may be stable. It may lie far lower, so any formation energy below may be far too high, and any charge beyond those that were calculated is a guess. As the Fermi level rises through the gap, the defect's charge goes from +1 to 0. (+1/0) lies 5.20 eV above the valence-band top and 1.82 eV below the conduction-band bottom: its electron traps itself on and around one O (one with 3 Cs, 1 S and 1 Sr neighbours). That comes from the closed shell's own orbital, counted from the band edge, which avoids the self-interaction that spreads such a carrier. This level moves with that edge, so HSE06's shift is no part of its depth. A missing state could only deepen the donor level.", "At a charge of +1, it has 8 O at 2.60 to 3.55 Å and 1 S at 3.31 Å, where Cs had 9 O at 3.06 to 3.38 Å and 1 S at 3.73 Å (of which 1 O is now 3.59 Å away), and lies 0.3 Å off the site, and 2 O atoms have moved 0.8 Å towards the defect's site. At a charge of 0 the defect has the trapped electron. 32% of its orbital is on one O, with 35% in all on two more O and 26% on one S nearby. The first O's bond to S, of 1.49 Å, lengthens by 0.24 Å, its bond to Sr, of 2.75 Å, shortens by 0.35 Å, and its 3 bonds to Cs, of 3.11 to 3.59 Å, change by between −0.45 and +0.43 Å. The O moves 0.53 Å relative to those neighbours.", "Formation energy, not settled: 0.50 eV with the Fermi level in mid-gap (−3.01 eV at the valence-band top and 2.19 eV at the conduction-band bottom), under the conditions of growth that favour the defect most, with chemical potentials, counted from the elements at 0 K, of −3.55 eV for Sr and −1.66 eV for Cs, in equilibrium with solid SrO from the Materials Project, solid SrS from the Materials Project and solid SrSO₄ from the Materials Project. Where the energy is below zero, the defect would form until it had moved the Fermi level.", "At a charge of 0 the defect can capture a hole from the valence-band top, which frees 5.20 eV. Its luminescence isn't settled, since its levels aren't, so these numbers are only for information. The atoms then move, by 5.8 amu^½ Å in mass-weighted distance, and give 3.74 eV to phonons, so the emission peaks at 1.47 eV. Of that relaxation, 0.41 eV is the correction for the cell's size, mostly for the ions' polarisation beyond it. The motion and its forces are only those within the cell. By the forces that set off that motion, the phonons' mean energy is 55 meV, and so the Huang–Rhys factor is 68. That makes the band 1.06 eV wide at half its height in the cold, and 1.20 eV at 300 K. The two states' parabolas cross 0.14 eV up, which is the classical barrier to capture without light. Any error in HSE06's gap passes into these energies.", "These further numbers aren't settled. A state at a charge of −1 isn't counted, since the whole cell rearranged. If it is counted, then by r²SCAN's own states, at +1, 0 and −1, without the trapped one, (0/−1) lies 0.14 eV below the conduction-band bottom.", "The remaining notes are on the crystal's structure and ground state.", "Learned potentials relaxed some other structures of this formula and put them higher, and DFT didn't calculate them, so one may still be lower."], "on_the_method": {"known_error": "Twenty donors' levels were 0.15 eV from measured ones on average, but the seven deeper than 0.1 eV were 0.4 off and the worst 1.4; formation energies were 0.5 eV off for Schottky and Frenkel pairs, nearly all in halides, and a like calculation of neutral oxygen vacancies was 0.8 eV off."}}, "run_times": {"this_property": ["Our DFT code, r²SCAN single point (28 atoms, 24 k-points): 21 s on 4 vCPUs (Intel Xeon).", "Our DFT code, HSE06 single point with band energies (28 atoms, 12 k-points, bands at 1 k-point): 99 s on 16 vCPUs (Intel Xeon).", "Our DFT code, r²SCAN single point with band energies (28 atoms, 54 k-points, bands at 4 k-points): 9 s on 16 vCPUs (AMD EPYC).", "Our DFT code, r²SCAN DFPT Γ-point phonons, permittivity and Born charges with their ground state (28 atoms, 24 k-points, further k-points of its own for the field's response): 76 s on 16 vCPUs (AMD EPYC).", "pydefect, finite-size charge corrections, 18 runs: 2 to 3 s each on 4 vCPUs (AMD EPYC), summing to 47 s.", "Its runs, timed or not, include those on the perfect crystal, and any on an element, but not those behind its hull of competing phases."]}}